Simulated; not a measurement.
{"formula": "Bi2S3", "space_group": "C2/m", "property": "dielectric response", "method": {"name": "r²SCAN perturbation theory for the field, and r²SCAN+rVV10 finite displacements for the vibrations, at 0 K", "program": "dft", "known_error": "In our tests of r²SCAN on salts of Pb or Bi, without spin–orbit coupling, the static permittivity was typically 17% from the measured one and up to 68% (12 crystals), and the electronic permittivity was typically 26% too low where it was over 10 (6 crystals)."}, "notes": ["The indices and the reflectance, at normal incidence, hold well below the gap and above the vibrations, and the polarisability is by Clausius and Mossotti's relation. A single permittivity is a mean over directions, and the single index and the reflectance follow from the mean electronic permittivity. The principal indices are listed lowest first, and the birefringence is their spread.", "Tensors have x along a and y in the plane of a and b, and a Born tensor is that of the atom at its site's listed position, with a row for each direction of the field. An element's sites are numbered in the structure's order.", "The listed frequencies are harmonic, at Γ and transverse, with each degenerate set given once. Stability away from Γ wasn't calculated.", "The remaining notes are on the crystal's structure and ground state.", "The ground state's two gaps alone don't show whether spin–orbit coupling has inverted the bands.", "Without spin–orbit coupling, the gap in r²SCAN+rVV10 of a compound of Pb, Bi or Po can be far wider than the real one, as it is in PbTe and Bi₂Te₃.", "With spin–orbit coupling a gap in r²SCAN+rVV10 is usually too narrow, unless the bands are inverted, so it needn't be nearer the real one than the gap without."], "caution": "Some of these results are doubtful; see the notes after them.", "values": {"static_permittivity": 59.3, "electronic_permittivity": 12.0, "ionic_permittivity": 47.3, "refractive_index": 3.46, "principal_refractive_indices": [3.281, 3.508, 3.598], "birefringence": 0.317, "reflectance_below_the_gap": 0.305, "electronic_polarisability_Å3_per_formula_unit": 24.4, "static_permittivity_tensor": [[79.7, 0, -1.0], [0, 66.9, 0], [-1.0, 0, 31.3]], "electronic_permittivity_tensor": [[12.9, 0, 0], [0, 12.3, 0], [0, 0, 10.8]], "born_charges_e": [{"site": "Bi1", "mean": 4.98, "tensor": [[4.89, 0, 0.35], [0, 5.21, 0], [-0.16, 0, 4.83]]}, {"site": "Bi2", "mean": 5.57, "tensor": [[6.61, 0, -1.54], [0, 6.37, 0], [-0.84, 0, 3.73]]}, {"site": "Bi3", "mean": 4.98, "tensor": [[4.8, 0, 0.49], [0, 5.78, 0], [0.91, 0, 4.36]]}, {"site": "S1", "mean": -4.45, "tensor": [[-5.63, 0, -0.5], [0, -3.67, 0], [-0.26, 0, -4.04]]}, {"site": "S2", "mean": -3.26, "tensor": [[-2.34, 0, 1.12], [0, -4.12, 0], [0.94, 0, -3.31]]}, {"site": "S3", "mean": -2.6, "tensor": [[-2.73, 0, -0.35], [0, -3.5, 0], [-0.24, 0, -1.58]]}, {"site": "S4", "mean": -3.68, "tensor": [[-5.3, 0, 0.27], [0, -3.65, 0], [-0.22, 0, -2.07]]}, {"site": "S5", "mean": -3.77, "tensor": [[-3.11, 0, -0.09], [0, -4.25, 0], [-0.25, 0, -3.93]]}], "infrared_active_frequencies_cm-1": [32, 36, 41, 51, 65, 76, 104, 105, 124, 124, 158, 174, 191, 192, 220, 222, 222, 252, 258, 271, 283], "permittivity_that_each_adds": [0.17, 0.01, 0.63, 3.64, 5.26, 5.95, 16.6, 6.25, 2.19, 0.21, 1.25, 3.18, 0.24, 0.77, 0.02, 0.46, 0.22, 0.06, 0.02, 0.07, 0.05], "other_optical_frequencies_cm-1": [37, 39, 46, 48, 56, 66, 77, 100, 109, 120, 137, 176, 203, 212, 220, 226, 234, 242, 262, 266, 292], "highest_polar_longitudinal_frequency_cm-1": 290}, "measured": ["Measured on Bi2S3 (orthorhombic, Pnma): electronic permittivity 10.9.", "Measured on Bi2S3 (Pnma): static permittivity 100 (single crystal)."], "structure": {"cell": {"a": 17.387, "b": 4.026, "c": 11.217, "beta": 95.25}, "sites": [["Bi", "4i", 0.1507, 0, 0.467], ["Bi", "4i", 0.1637, 0, 0.0784], ["Bi", "4i", 0.4804, 0, 0.202], ["S", "2a", 0, 0, 0], ["S", "4i", 0.0321, 0, 0.6459], ["S", "4i", 0.2947, 0, 0.3913], ["S", "4i", 0.3234, 0, 0.0865], ["S", "4i", 0.3633, 0, 0.7447]], "relaxed_in": "r²SCAN+rVV10", "starting_structure": "a calculated one from the Alexandria database"}, "ground_state": {"method": "r²SCAN+rVV10", "program": "dft", "energy_above_hull_meV_per_atom": 32, "magnetic_order": "none"}, "notes_on_the_results": {"notes": ["The least direct gap is only 1.00 eV in r²SCAN, whose gaps are usually too narrow, and spin–orbit coupling is left out, so the electronic permittivity and the figures that follow from it may be far off.", "Of the 47.3 that the ions add to the mean permittivity, 16.6 comes from the vibration at 104 cm⁻¹ (kinetic energy 84% S and 16% Bi), 6.25 from that at 105 cm⁻¹ (85% S and 15% Bi) and 5.95 from that at 76 cm⁻¹ (77% Bi and 23% S). The lowest vibration that adds 0.1 or more is at 32 cm⁻¹ (91% Bi), and adds 0.17. The polar vibrations' mean frequency, weighted by what each adds and taken over inverse squares, is 84 cm⁻¹.", "The lowest optical vibration's kinetic energy is 91% Bi, and the highest one's 92% S.", "Spin–orbit coupling more than halves the gap in r²SCAN+rVV10, so these values, which leave it out, may be far off.", "The structure's symmetry forbids piezoelectricity.", "The remaining notes are on the crystal's structure and ground state.", "The crystal lies 32 meV per atom above another structure of this formula, a measured one (COD 9003474) in space group Pnma."]}, "run_times": {"this_property": ["r²SCAN+rVV10 finite-difference Γ-point phonons with their ground state (15 atoms, 81 k-points): 3.7 min on 16 vCPUs (AMD EPYC).", "r²SCAN DFPT permittivity and Born charges with their ground state (15 atoms, 81 k-points, 384-point k-mesh for the density and further k-points of its own for the field's response): 2.5 min on 16 vCPUs (AMD EPYC).", "Together these used 99 vCPU-minutes."]}}